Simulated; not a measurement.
{"formula": "Sc2TiRh3", "space_group": "Cmmm", "property": "orbital make-up of the electronic states", "method": {"name": "r²SCAN, with Löwdin's projections of the states", "program": "our DFT code", "known_error": "In our tests on 61 crystals, our DFT code and VASP agreed within 0.05 eV on a centre and 1 point on a share nine times in ten, but another choice of orbitals often changes a share by 10 to 60% of itself, and typically moves a centre by 0.1 eV, or by 0.3 for an early metal's d and 0.7 for a metal's p."}, "notes": ["Our DFT code projects the states on free atoms' orbitals, made orthogonal by Löwdin's method, and our own script averages over energy, so counts and shares are approximate.", "A shell's centre is the mean energy of the middle 80% of its filled states, over all its element's atoms, and its marks are the means around their 10% and 90% points. Its count includes its share of the bonds, so a formally empty shell has one too.", "Energies are from the Fermi level, and states are counted down to −12 eV, or −17 for Sc 3d and Ti 3d. A shell may have gaps between its marks, so its centre is a mean and needn't be a level. Weight in a distant band can pull a mark far out, and the centre too.", "Densities of states are of both spins, and are converged to about 5%, except beside narrow peaks and in dips. Those at the Fermi level are averaged over about 0.1 eV, so beside a steep edge they take in its tail.", "The rest of the states lies in shells that aren't named, such as most elements' outer s, or in no orbital, as between the atoms. Most metals' empty p shells aren't projected on, so their neighbours' counts and shares take in part of that weight.", "The d shell of Sc is wide enough to take in part of the neighbours' states, so its weight in the filled states and at the Fermi level can be too high."], "values": {"filled_shells": {"Sc 3d": {"electrons_per_atom": 1.8, "centre_eV": -2.94, "lower_mark_eV": -4.6, "upper_mark_eV": -0.8}, "Ti 3d": {"electrons_per_atom": 2.7, "centre_eV": -2.85, "lower_mark_eV": -4.6, "upper_mark_eV": -0.5}, "Rh 4d": {"electrons_per_atom": 8.4, "centre_eV": -3.26, "lower_mark_eV": -4.5, "upper_mark_eV": -1.9}}, "states_at_the_fermi_level_per_eV_per_atom": 0.73, "mean_states_per_eV_per_atom_in_ranges_from_the_fermi_level": {"−1.5 to 0 eV": 0.38, "−0.3 to 0 eV": 0.51, "0 to 0.3 eV": 0.9, "0 to 1.5 eV": 1.27}, "shares_at_the_fermi_level_percent": {"Rh 4d": 39, "Ti 3d": 28, "Sc 3d": 19, "the rest": 14}, "states_at_the_fermi_level_per_eV_per_atom_of_its_element": {"Sc 3d": 0.42, "Ti 3d": 1.23, "Rh 4d": 0.57}}, "structure": {"cell": {"a": 4.525, "b": 13.527, "c": 3.132}, "sites": [["Sc", "4i", 0, 0.3335, 0], ["Ti", "2a", 0, 0, 0], ["Rh", "2c", 0.5, 0, 0.5], ["Rh", "4j", 0, 0.1577, 0.5]], "relaxed_in": "r²SCAN", "starting_structure": "a calculated one from the Alexandria database"}, "ground_state": {"method": "r²SCAN", "program": "our DFT code", "energy_above_hull_meV_per_atom": 24, "magnetic_order": "none"}, "notes_on_the_results": {"notes": ["Within 1.5 eV of the Fermi level the density of states, per eV and atom and averaged over about 0.1 eV, is highest (1.63) at +0.90 eV. Within 1.5 eV of the Fermi level it is lowest (0.22) at −0.65 eV."]}, "run_times": {"this_property": ["Our DFT code, r²SCAN single point with density of states (6 atoms, 704 k-points, 4,725-point k-mesh for the density of states): 20 s on 16 vCPUs (AMD EPYC)."]}}